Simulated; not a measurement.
{"formula": "Ba3V2O8", "space_group": "R-3m", "property": "the optical frequencies, with the atoms that move in each", "method": {"name": "lattice dynamics at Γ, starting from the crystal as relaxed in BLYP", "program": "our DFT code", "run_in": "BLYP", "as_run": ["Our DFT code calculated the vibrations at Γ by perturbation theory in BLYP, for the relaxed crystal."], "in_general": "The harmonic frequencies at the zone centre of the primitive cell are calculated in the ground state's own method and magnetic order, for a metal or an insulator. They leave out the longitudinal shift, anharmonicity and the rest of the zone, so they can't show that a crystal is stable. Against 15 or more crystals' measurements, r²SCAN's and HSE06's highest frequency was typically 2 or 3% off, more if soft. Our DFT code gives the force constants, or VASP the forces on displaced atoms, from which our own scripts take them. The scripts impose the crystal's symmetry and the acoustic sum rule, and find the modes."}, "notes": ["Our DFT code calculated the vibrations at Γ by perturbation theory in BLYP, for the relaxed crystal."], "structure": {"cell": {"a": 5.954, "c": 21.611}, "sites": [["Ba", "3a", 0, 0, 0], ["Ba", "6c", 0, 0, 0.2057], ["V", "6c", 0, 0, 0.4069], ["O", "6c", 0, 0, 0.3275], ["O", "18h", 0.1593, 0.8407, 0.5665]], "relaxed_in": "BLYP", "starting_structure": "a measured one from the Crystallography Open Database"}, "values": {"lowest_optical_vibration_at_Γ_in_cm⁻¹": 33, "highest_vibration_at_Γ_without_the_longitudinal_shift_in_cm⁻¹": 827}, "notes_on_the_results": {"notes": ["Optical vibrations at Γ in cm⁻¹, each with the element that has the largest share of its kinetic energy: 33 (×2, 69% Ba), 36 (100% O), 77 (×2, 50% Ba), 81 (100% O), 87 (×2, 98% Ba), 98 (97% Ba), 112 (×2, 58% O), 122 (98% Ba), 137 (37% Ba), 149 (×2, 98% O), 151 (×2, 80% O), 166 (52% V), 309 (×2, 99% O), 333 (×2, 96% O), 341 (×2, 77% O), 360 (78% O), 367 (×2, 80% O), 400 (90% O), 741 (×2, 63% O), 746 (×2, 63% O), 773 (77% O), 796 (73% O), 813 (91% O), 827 (90% O). In a polar crystal these are the transverse frequencies.", "Each element's frequency in cm⁻¹, if one of its atoms moved in every primitive cell, all in step, with the other atoms held, as a root mean square over sites and directions: Ba 87, V 491 and O 442. The root mean square of all the frequencies at Γ, with the three acoustic ones as zero, is 399 cm⁻¹."]}, "run_times": {"this_calculation": ["Our DFT code, BLYP DFPT Γ-point phonons with their ground state (13 atoms, 50 k-points): 25 s on 16 vCPUs (Intel Xeon)."]}}